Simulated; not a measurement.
{"material": "amorphous Hf₂La₂O₇ on 4H-SiC", "family": "amorphous insulators on GaN and silicon carbide", "design": {"channel": "4H-SiC", "host": "Hf", "guest": "La", "share": 0.5, "nitrogen": 0}, "what": "one periodic stack of amorphous Hf₂La₂O₇ and 4H-SiC(0001), with two interfaces", "formula": "Hf16La16C120H24O68Si120", "method": "Quenched from the melt with the learned potential PET-MAD, and partly relaxed in r²SCAN with the channel's inner planes held. The barriers use this stack's line-up, HSE06 edges for the channel, and dielectric-dependent PBE0 edges for the vibrating glass. The channel is two mirrored halves, whose backs are capped with hydrogen and face each other across a gap.", "check_against_measurements": {"summary": "Barriers for holes were compared with 18 photoemission values from three groups, mostly of simple oxides on GaN. A change of insulator within one group's values was 0.63 eV off, against 1.03 eV for predicting no change, but among the metal oxides alone it was hardly better than predicting no change. Barriers for electrons failed the same check (1.6 eV off, no better than no change), and oxynitrides, the interface's own dipole and the other properties are unchecked.", "properties": {"barrier for holes": {"bar": "missed, with an error in a change of 0.63 eV, where 0.5 was allowed and predicting no change gives 1.03", "least_change_taken_as_resolved": "0.65 eV"}}, "failed": {"barrier for electrons": "an error in a change of 1.63 eV, against a bar of 0.50 and 1.60 for predicting no change"}}, "known_limit": "Against 12 measured cases on GaN and SiC, ten of this method's conduction edges were within about 0.8 eV, as often high as low. MgO's was about 3 eV too low, and that of an oxide of Al and Ti 1.5 eV too high. So a change in the barrier for electrons between insulators was no better than predicting none.", "caveats": ["By our own rule, a cell is partly crystallised if its cations' strongest Bragg peak is over half a perfect crystal's. Glassy ones have 0.15 to 0.4 of it, and some lie between.", "The hybrid's gaps of these glasses can miss those of real films by about 2 eV either way. Silica's is 9.9 eV against a measured 8.9 (Afanas'ev and Stesmans, 2000), and MgO's barriers on GaN are 2.3 eV for holes and 0.1 for electrons, against a measured 1.2 and 2.8 (Supardan and colleagues, 2019)."], "against_photoemission": "This very pair wasn't compared. In the check's Al₂Hf₂O₇ on 4H-SiC, the insulator's conduction edge over the channel's valence edge is 0.24 eV below one group's measured value, and the barrier for holes is 1.01 eV above one group's measured value. In the check's HfO₂ on 4H-SiC, the insulator's conduction edge over the channel's valence edge is 0.23 eV above one group's measured value, and the barrier for holes is 0.57 eV above one group's measured value. This design may miss by another amount.", "quench_ps": 13.8, "partly_crystallised": false, "strongest_bragg_peak_of_the_cations": 0.355, "barriers_ev": {"electrons": 0.766, "holes": 1.861}, "r2scan_gap_at_one_k_point_ev": 1.907, "largest_force_left_ev_angstrom": 0.035, "structure_from_learned_potential": {"lattice_angstrom": [[9.228, 5.328, 0.0], [-9.228, 5.328, 0.0], [0.0, 0.0, 45.155]], "sites_fractional": [["Si", 0.998, 0.4959, 0.6074], ["Si", 0.167, 0.8308, 0.6084], ["Si", 0.0023, 0.9985, 0.6081], ["Si", 0.1717, 0.3351, 0.606], ["Si", 0.331, 0.666, 0.6074], ["Si", 0.3294, 0.1635, 0.605], ["Si", 0.5001, 0.4979, 0.6062], ["Si", 0.6653, 0.8369, 0.6083], ["Si", 0.498, 0.0036, 0.6048], ["Si", 0.6645, 0.3308, 0.6053], ["Si", 0.8335, 0.661, 0.6096], ["Si", 0.8317, 0.1628, 0.6058], ["C", 0.1647, 0.6645, 0.5938], ["C", 0.3286, 0.9969, 0.5921], ["C", 0.1646, 0.1652, 0.5924], ["C", 0.3363, 0.5027, 0.5925], ["C", 0.4983, 0.8334, 0.5935], ["C", 0.4978, 0.3311, 0.5922], ["C", 0.6683, 0.668, 0.5952], ["C", 0.8343, 0.997, 0.5933], ["C", 0.6679, 0.1672, 0.5916], ["C", 0.8326, 0.4981, 0.5931], ["C", 0.9992, 0.8296, 0.5947], ["C", 0.0008, 0.3313, 0.5934], ["Si", 0.1662, 0.6665, 0.5515], ["Si", 0.3318, 0.9989, 0.5507], ["Si", 0.1657, 0.1661, 0.5509], ["Si", 0.334, 0.5008, 0.5509], ["Si", 0.4997, 0.8329, 0.5514], ["Si", 0.4995, 0.333, 0.5507], ["Si", 0.6675, 0.6675, 0.552], ["Si", 0.8336, 0.9991, 0.5514], ["Si", 0.6672, 0.167, 0.5504], ["Si", 0.8335, 0.5002, 0.5513], ["Si", 0.9996, 0.8324, 0.552], ["Si", 0.0, 0.333, 0.5513], ["C", 0.1667, 0.5, 0.5373], ["C", 0.3333, 0.8333, 0.5373], ["C", 0.1667, 1.0, 0.5373], ["C", 0.3333, 0.3333, 0.5373], ["C", 0.5, 0.6667, 0.5373], ["C", 0.5, 0.1667, 0.5373], ["C", 0.6667, 0.5, 0.5373], ["C", 0.8333, 0.8333, 0.5373], ["C", 0.6667, 1.0, 0.5373], ["C", 0.8333, 0.3333, 0.5373], ["C", 0.0, 0.6667, 0.5373], ["C", 0.0, 0.1667, 0.5373], ["Si", 0.1667, 0.5, 0.4954], ["Si", 0.3333, 0.8333, 0.4954], ["Si", 0.1667, 1.0, 0.4954], ["Si", 0.3333, 0.3333, 0.4954], ["Si", 0.5, 0.6667, 0.4954], ["Si", 0.5, 0.1667, 0.4954], ["Si", 0.6667, 0.5, 0.4954], ["Si", 0.8333, 0.8333, 0.4954], ["Si", 0.6667, 1.0, 0.4954], ["Si", 0.8333, 0.3333, 0.4954], ["Si", 0.0, 0.6667, 0.4954], ["Si", 0.0, 0.1667, 0.4954], ["C", 0.1667, 0.6667, 0.4814], ["C", 0.3333, 0.0, 0.4814], ["C", 0.1667, 0.1667, 0.4814], ["C", 0.3333, 0.5, 0.4814], ["C", 0.5, 0.8333, 0.4814], ["C", 0.5, 0.3333, 0.4814], ["C", 0.6667, 0.6667, 0.4814], ["C", 0.8333, 0.0, 0.4814], ["C", 0.6667, 0.1667, 0.4814], ["C", 0.8333, 0.5, 0.4814], ["C", 0.0, 0.8333, 0.4814], ["C", 0.0, 0.3333, 0.4814], ["Si", 0.1667, 0.6667, 0.4396], ["Si", 0.3333, 0.0, 0.4396], ["Si", 0.1667, 0.1667, 0.4396], ["Si", 0.3333, 0.5, 0.4396], ["Si", 0.5, 0.8333, 0.4396], ["Si", 0.5, 0.3333, 0.4396], ["Si", 0.6667, 0.6667, 0.4396], ["Si", 0.8333, 0.0, 0.4396], ["Si", 0.6667, 0.1667, 0.4396], ["Si", 0.8333, 0.5, 0.4396], ["Si", 0.0, 0.8333, 0.4396], ["Si", 0.0, 0.3333, 0.4396], ["C", 1.0, 0.5, 0.4258], ["C", 0.1667, 0.8333, 0.4258], ["C", 0.0, 0.0, 0.4258], ["C", 0.1667, 0.3333, 0.4258], ["C", 0.3333, 0.6667, 0.4258], ["C", 0.3333, 0.1667, 0.4258], ["C", 0.5, 0.5, 0.4258], ["C", 0.6667, 0.8333, 0.4258], ["C", 0.5, 1.0, 0.4258], ["C", 0.6667, 0.3333, 0.4258], ["C", 0.8333, 0.6667, 0.4258], ["C", 0.8333, 0.1667, 0.4258], ["Si", 1.0, 0.5, 0.3839], ["Si", 0.1667, 0.8333, 0.3839], ["Si", 0.0, 0.0, 0.3839], ["Si", 0.1667, 0.3333, 0.3839], ["Si", 0.3333, 0.6667, 0.3839], ["Si", 0.3333, 0.1667, 0.3839], ["Si", 0.5, 0.5, 0.3839], ["Si", 0.6667, 0.8333, 0.3839], ["Si", 0.5, 1.0, 0.3839], ["Si", 0.6667, 0.3333, 0.3839], ["Si", 0.8333, 0.6667, 0.3839], ["Si", 0.8333, 0.1667, 0.3839], ["C", 0.1667, 0.6667, 0.3699], ["C", 0.3333, 0.0, 0.3699], ["C", 0.1667, 0.1667, 0.3699], ["C", 0.3333, 0.5, 0.3699], ["C", 0.5, 0.8333, 0.3699], ["C", 0.5, 0.3333, 0.3699], ["C", 0.6667, 0.6667, 0.3699], ["C", 0.8333, 0.0, 0.3699], ["C", 0.6667, 0.1667, 0.3699], ["C", 0.8333, 0.5, 0.3699], ["C", 0.0, 0.8333, 0.3699], ["C", 0.0, 0.3333, 0.3699], ["H", 0.1667, 0.6667, 0.3462], ["H", 0.3333, 0.0, 0.3462], ["H", 0.1667, 0.1667, 0.3462], ["H", 0.3333, 0.5, 0.3462], ["H", 0.5, 0.8333, 0.3462], ["H", 0.5, 0.3333, 0.3462], ["H", 0.6667, 0.6667, 0.3462], ["H", 0.8333, 0.0, 0.3462], ["H", 0.6667, 0.1667, 0.3462], ["H", 0.8333, 0.5, 0.3462], ["H", 0.0, 0.8333, 0.3462], ["H", 0.0, 0.3333, 0.3462], ["Si", 0.0001, 0.5024, 0.0025], ["Si", 0.166, 0.8366, 1.0], ["Si", 0.9994, 0.002, 0.9996], ["Si", 0.168, 0.337, 0.9999], ["Si", 0.332, 0.6708, 0.9995], ["Si", 0.3326, 0.1687, 0.9997], ["Si", 0.4989, 0.5019, 0.9969], ["Si", 0.664, 0.8358, 0.9981], ["Si", 0.4979, 0.0033, 0.0004], ["Si", 0.6652, 0.3363, 0.0], ["Si", 0.8349, 0.6676, 0.9991], ["Si", 0.8328, 0.1719, 0.9992], ["C", 0.1661, 0.6703, 0.0142], ["C", 0.3315, 0.0025, 0.0145], ["C", 0.1654, 0.1683, 0.0137], ["C", 0.3345, 0.5033, 0.0132], ["C", 0.4995, 0.8358, 0.0138], ["C", 0.4984, 0.3363, 0.0132], ["C", 0.666, 0.668, 0.0121], ["C", 0.8325, 0.003, 0.0127], ["C", 0.6673, 0.1703, 0.0139], ["C", 0.8321, 0.5016, 0.0145], ["C", 0.9986, 0.8357, 0.0138], ["C", 0.0004, 0.3346, 0.0143], ["Si", 0.1666, 0.6672, 0.0559], ["Si", 0.3329, 0.0005, 0.0558], ["Si", 0.1664, 0.1667, 0.0556], ["Si", 0.3343, 0.5006, 0.0551], ["Si", 0.5001, 0.8335, 0.0554], ["Si", 0.4996, 0.3342, 0.0552], ["Si", 0.6661, 0.6666, 0.0547], ["Si", 0.833, 0.0003, 0.0551], ["Si", 0.6669, 0.1673, 0.0556], ["Si", 0.8333, 0.5003, 0.056], ["Si", 0.9996, 0.8339, 0.0555], ["Si", 0.0, 0.3335, 0.056], ["C", 0.1667, 0.5, 0.0696], ["C", 0.3333, 0.8333, 0.0696], ["C", 0.1667, 1.0, 0.0696], ["C", 0.3333, 0.3333, 0.0696], ["C", 0.5, 0.6667, 0.0696], ["C", 0.5, 0.1667, 0.0696], ["C", 0.6667, 0.5, 0.0696], ["C", 0.8333, 0.8333, 0.0696], ["C", 0.6667, 1.0, 0.0696], ["C", 0.8333, 0.3333, 0.0696], ["C", 0.0, 0.6667, 0.0696], ["C", 0.0, 0.1667, 0.0696], ["Si", 0.1667, 0.5, 0.1115], ["Si", 0.3333, 0.8333, 0.1115], ["Si", 0.1667, 1.0, 0.1115], ["Si", 0.3333, 0.3333, 0.1115], ["Si", 0.5, 0.6667, 0.1115], ["Si", 0.5, 0.1667, 0.1115], ["Si", 0.6667, 0.5, 0.1115], ["Si", 0.8333, 0.8333, 0.1115], ["Si", 0.6667, 1.0, 0.1115], ["Si", 0.8333, 0.3333, 0.1115], ["Si", 0.0, 0.6667, 0.1115], ["Si", 0.0, 0.1667, 0.1115], ["C", 0.1667, 0.6667, 0.1255], ["C", 0.3333, 0.0, 0.1255], ["C", 0.1667, 0.1667, 0.1255], ["C", 0.3333, 0.5, 0.1255], ["C", 0.5, 0.8333, 0.1255], ["C", 0.5, 0.3333, 0.1255], ["C", 0.6667, 0.6667, 0.1255], ["C", 0.8333, 0.0, 0.1255], ["C", 0.6667, 0.1667, 0.1255], ["C", 0.8333, 0.5, 0.1255], ["C", 0.0, 0.8333, 0.1255], ["C", 0.0, 0.3333, 0.1255], ["Si", 0.1667, 0.6667, 0.1673], ["Si", 0.3333, 0.0, 0.1673], ["Si", 0.1667, 0.1667, 0.1673], ["Si", 0.3333, 0.5, 0.1673], ["Si", 0.5, 0.8333, 0.1673], ["Si", 0.5, 0.3333, 0.1673], ["Si", 0.6667, 0.6667, 0.1673], ["Si", 0.8333, 0.0, 0.1673], ["Si", 0.6667, 0.1667, 0.1673], ["Si", 0.8333, 0.5, 0.1673], ["Si", 0.0, 0.8333, 0.1673], ["Si", 0.0, 0.3333, 0.1673], ["C", 1.0, 0.5, 0.1811], ["C", 0.1667, 0.8333, 0.1811], ["C", 0.0, 0.0, 0.1811], ["C", 0.1667, 0.3333, 0.1811], ["C", 0.3333, 0.6667, 0.1811], ["C", 0.3333, 0.1667, 0.1811], ["C", 0.5, 0.5, 0.1811], ["C", 0.6667, 0.8333, 0.1811], ["C", 0.5, 1.0, 0.1811], ["C", 0.6667, 0.3333, 0.1811], ["C", 0.8333, 0.6667, 0.1811], ["C", 0.8333, 0.1667, 0.1811], ["Si", 1.0, 0.5, 0.223], ["Si", 0.1667, 0.8333, 0.223], ["Si", 0.0, 0.0, 0.223], ["Si", 0.1667, 0.3333, 0.223], ["Si", 0.3333, 0.6667, 0.223], ["Si", 0.3333, 0.1667, 0.223], ["Si", 0.5, 0.5, 0.223], ["Si", 0.6667, 0.8333, 0.223], ["Si", 0.5, 1.0, 0.223], ["Si", 0.6667, 0.3333, 0.223], ["Si", 0.8333, 0.6667, 0.223], ["Si", 0.8333, 0.1667, 0.223], ["C", 0.1667, 0.6667, 0.237], ["C", 0.3333, 0.0, 0.237], ["C", 0.1667, 0.1667, 0.237], ["C", 0.3333, 0.5, 0.237], ["C", 0.5, 0.8333, 0.237], ["C", 0.5, 0.3333, 0.237], ["C", 0.6667, 0.6667, 0.237], ["C", 0.8333, 0.0, 0.237], ["C", 0.6667, 0.1667, 0.237], ["C", 0.8333, 0.5, 0.237], ["C", 0.0, 0.8333, 0.237], ["C", 0.0, 0.3333, 0.237], ["H", 0.1667, 0.6667, 0.2607], ["H", 0.3333, 0.0, 0.2607], ["H", 0.1667, 0.1667, 0.2607], ["H", 0.3333, 0.5, 0.2607], ["H", 0.5, 0.8333, 0.2607], ["H", 0.5, 0.3333, 0.2607], ["H", 0.6667, 0.6667, 0.2607], ["H", 0.8333, 0.0, 0.2607], ["H", 0.6667, 0.1667, 0.2607], ["H", 0.8333, 0.5, 0.2607], ["H", 0.0, 0.8333, 0.2607], ["H", 0.0, 0.3333, 0.2607], ["O", 0.431, 0.8598, 0.686], ["O", 0.3458, 0.3501, 0.6939], ["Hf", 0.6796, 0.6502, 0.7655], ["O", 0.4778, 0.7818, 0.9006], ["La", 0.6139, 0.0202, 0.9254], ["O", 0.7612, 0.5567, 0.9047], ["O", 0.8452, 0.662, 0.9633], ["O", 0.9991, 0.067, 0.8332], ["O", 0.8362, 0.7923, 0.7349], ["O", 0.6549, 0.333, 0.6417], ["O", 0.8292, 0.5748, 0.7721], ["O", 0.2215, 0.341, 0.8035], ["O", 0.3561, 0.0539, 0.9105], ["O", 0.5144, 0.4478, 0.7689], ["Hf", 0.4835, 0.3086, 0.6708], ["O", 0.268, 0.6887, 0.7286], ["O", 0.9842, 0.5746, 0.7011], ["O", 0.0072, 0.9507, 0.7826], ["Hf", 0.8272, 0.4489, 0.6738], ["O", 0.521, 0.6611, 0.6988], ["Hf", 0.3618, 0.5212, 0.6724], ["O", 0.3245, 0.159, 0.6414], ["O", 0.6923, 0.454, 0.8295], ["La", 0.7716, 0.1968, 0.7413], ["O", 0.0183, 0.0024, 0.6445], ["O", 0.4962, 0.013, 0.9652], ["Hf", 0.634, 0.0165, 0.6693], ["O", 0.821, 0.0365, 0.7708], ["O", 0.7601, 0.2392, 0.6888], ["O", 0.6477, 0.9378, 0.8292], ["La", 0.7959, 0.7865, 0.9277], ["Hf", 0.1801, 0.6634, 0.8283], ["O", 0.0599, 0.3637, 0.9097], ["O", 0.373, 0.4152, 0.8842], ["O", 0.8198, 0.1467, 0.6418], ["O", 0.7114, 0.9602, 0.7058], ["Hf", 0.0027, 0.1829, 0.9347], ["O", 0.6715, 0.2307, 0.7857], ["O", 0.0053, 0.0061, 0.9622], ["O", 0.6836, 0.2594, 0.9107], ["Hf", 0.4898, 0.8135, 0.7268], ["La", 0.1386, 0.281, 0.8673], ["O", 0.4959, 0.4858, 0.643], ["La", 0.1828, 0.4258, 0.7555], ["La", 0.2363, 0.9746, 0.8665], ["O", 0.985, 0.4787, 0.8288], ["Hf", 0.2053, 0.6985, 0.6831], ["O", 0.1756, 0.8336, 0.6456], ["O", 0.0399, 0.8606, 0.904], ["O", 0.162, 0.3355, 0.9639], ["O", 0.2285, 0.732, 0.7884], ["La", 0.4656, 0.4516, 0.8323], ["O", 0.0752, 0.7652, 0.8424], ["Hf", 0.8208, 0.4249, 0.7997], ["O", 0.8381, 0.0252, 0.9119], ["O", 0.9894, 0.4877, 0.6436], ["O", 0.6624, 0.8554, 0.645], ["La", 0.333, 0.5404, 0.9277], ["O", 0.5181, 0.9987, 0.746], ["O", 0.1629, 0.8437, 0.9642], ["O", 0.9941, 0.2217, 0.729], ["O", 0.3656, 0.8628, 0.8446], ["O", 0.5448, 0.7329, 0.7615], ["O", 0.6567, 0.4438, 0.6956], ["O", 0.2906, 0.1904, 0.8419], ["O", 0.8307, 0.6428, 0.6461], ["Hf", 0.1863, 0.9981, 0.6747], ["O", 0.5029, 0.0263, 0.6399], ["O", 0.7383, 0.7335, 0.8055], ["O", 0.3375, 0.0913, 0.7887], ["O", 0.1518, 0.1557, 0.9114], ["O", 0.1883, 0.1832, 0.755], ["La", 0.4784, 0.9802, 0.7969], ["O", 0.3281, 0.5971, 0.842], ["La", 0.869, 0.4524, 0.9328], ["La", 0.8337, 0.6524, 0.8584], ["O", 0.9724, 0.4276, 0.7656], ["O", 0.1925, 0.3466, 0.6418], ["O", 0.3264, 0.167, 0.9634], ["O", 0.1801, 0.4882, 0.6911], ["La", 0.4233, 0.2279, 0.7456], ["O", 0.6692, 0.3482, 0.9643], ["O", 0.1595, 0.8454, 0.703], ["O", 0.6647, 0.8407, 0.9621], ["O", 0.6265, 0.6812, 0.86], ["La", 0.7651, 0.7664, 0.6841], ["O", 0.0422, 0.0241, 0.7], ["O", 0.3201, 0.6566, 0.6439], ["O", 0.8431, 0.1856, 0.9627], ["Hf", 0.1781, 0.134, 0.8018], ["La", 0.0171, 0.2273, 0.6771], ["Hf", 0.5043, 0.7748, 0.8583], ["O", 0.3844, 0.1273, 0.6951], ["Hf", 0.975, 0.0246, 0.7431], ["O", 0.4911, 0.4973, 0.9601], ["La", 0.5036, 0.3115, 0.9234], ["Hf", 0.8215, 0.9454, 0.8091], ["O", 0.3222, 0.6712, 0.9639], ["La", 0.0566, 0.7027, 0.7487], ["Hf", 0.179, 0.9939, 0.9359]]}, "structure_after_r2scan": {"lattice_angstrom": [[9.228, 5.328, 0.0], [-9.228, 5.328, 0.0], [0.0, 0.0, 45.155]], "sites_fractional": [["Si", 0.9988, 0.4955, 0.6074], ["Si", 0.1677, 0.83, 0.6081], ["Si", 0.0034, 0.9981, 0.608], ["Si", 0.1719, 0.3341, 0.6058], ["Si", 0.3314, 0.6649, 0.6073], ["Si", 0.3305, 0.1629, 0.6052], ["Si", 0.501, 0.4971, 0.6061], ["Si", 0.6663, 0.836, 0.6081], ["Si", 0.4988, 0.0025, 0.6051], ["Si", 0.6656, 0.3303, 0.6055], ["Si", 0.8345, 0.6607, 0.6094], ["Si", 0.8323, 0.1619, 0.606], ["C", 0.1652, 0.6638, 0.5937], ["C", 0.33, 0.9966, 0.5923], ["C", 0.1659, 0.1649, 0.5924], ["C", 0.3369, 0.5019, 0.5925], ["C", 0.4987, 0.8326, 0.5935], ["C", 0.4989, 0.3305, 0.5923], ["C", 0.6688, 0.6673, 0.5951], ["C", 0.8351, 0.9967, 0.5933], ["C", 0.6683, 0.1663, 0.5918], ["C", 0.8333, 0.4974, 0.5931], ["C", 0.0001, 0.8293, 0.5946], ["C", 0.0011, 0.3307, 0.5934], ["Si", 0.1662, 0.6663, 0.5515], ["Si", 0.332, 0.9988, 0.5509], ["Si", 0.166, 0.166, 0.5509], ["Si", 0.3342, 0.5007, 0.551], ["Si", 0.4997, 0.8328, 0.5514], ["Si", 0.4996, 0.3328, 0.5508], ["Si", 0.6675, 0.6673, 0.552], ["Si", 0.8338, 0.999, 0.5514], ["Si", 0.6673, 0.1669, 0.5506], ["Si", 0.8336, 0.4999, 0.5513], ["Si", 0.9998, 0.8323, 0.552], ["Si", 0.9999, 0.3328, 0.5513], ["C", 0.1667, 0.5, 0.5373], ["C", 0.3333, 0.8333, 0.5373], ["C", 0.1667, 1.0, 0.5373], ["C", 0.3333, 0.3333, 0.5373], ["C", 0.5, 0.6667, 0.5373], ["C", 0.5, 0.1667, 0.5373], ["C", 0.6667, 0.5, 0.5373], ["C", 0.8333, 0.8333, 0.5373], ["C", 0.6667, 1.0, 0.5373], ["C", 0.8333, 0.3333, 0.5373], ["C", 0.0, 0.6667, 0.5373], ["C", 0.0, 0.1667, 0.5373], ["Si", 0.1667, 0.5, 0.4954], ["Si", 0.3333, 0.8333, 0.4954], ["Si", 0.1667, 1.0, 0.4954], ["Si", 0.3333, 0.3333, 0.4954], ["Si", 0.5, 0.6667, 0.4954], ["Si", 0.5, 0.1667, 0.4954], ["Si", 0.6667, 0.5, 0.4954], ["Si", 0.8333, 0.8333, 0.4954], ["Si", 0.6667, 1.0, 0.4954], ["Si", 0.8333, 0.3333, 0.4954], ["Si", 0.0, 0.6667, 0.4954], ["Si", 0.0, 0.1667, 0.4954], ["C", 0.1667, 0.6667, 0.4814], ["C", 0.3333, 0.0, 0.4814], ["C", 0.1667, 0.1667, 0.4814], ["C", 0.3333, 0.5, 0.4814], ["C", 0.5, 0.8333, 0.4814], ["C", 0.5, 0.3333, 0.4814], ["C", 0.6667, 0.6667, 0.4814], ["C", 0.8333, 0.0, 0.4814], ["C", 0.6667, 0.1667, 0.4814], ["C", 0.8333, 0.5, 0.4814], ["C", 0.0, 0.8333, 0.4814], ["C", 0.0, 0.3333, 0.4814], ["Si", 0.1667, 0.6667, 0.4396], ["Si", 0.3333, 0.0, 0.4396], ["Si", 0.1667, 0.1667, 0.4396], ["Si", 0.3333, 0.5, 0.4396], ["Si", 0.5, 0.8333, 0.4396], ["Si", 0.5, 0.3333, 0.4396], ["Si", 0.6667, 0.6667, 0.4396], ["Si", 0.8333, 0.0, 0.4396], ["Si", 0.6667, 0.1667, 0.4396], ["Si", 0.8333, 0.5, 0.4396], ["Si", 0.0, 0.8333, 0.4396], ["Si", 0.0, 0.3333, 0.4396], ["C", 1.0, 0.5, 0.4258], ["C", 0.1667, 0.8333, 0.4258], ["C", 0.0, 0.0, 0.4258], ["C", 0.1667, 0.3333, 0.4258], ["C", 0.3333, 0.6667, 0.4258], ["C", 0.3333, 0.1667, 0.4258], ["C", 0.5, 0.5, 0.4258], ["C", 0.6667, 0.8333, 0.4258], ["C", 0.5, 1.0, 0.4258], ["C", 0.6667, 0.3333, 0.4258], ["C", 0.8333, 0.6667, 0.4258], ["C", 0.8333, 0.1667, 0.4258], ["Si", 1.0, 0.5, 0.3839], ["Si", 0.1667, 0.8333, 0.3839], ["Si", 0.0, 0.0, 0.3839], ["Si", 0.1667, 0.3333, 0.3839], ["Si", 0.3333, 0.6667, 0.3839], ["Si", 0.3333, 0.1667, 0.3839], ["Si", 0.5, 0.5, 0.3839], ["Si", 0.6667, 0.8333, 0.3839], ["Si", 0.5, 1.0, 0.3839], ["Si", 0.6667, 0.3333, 0.3839], ["Si", 0.8333, 0.6667, 0.3839], ["Si", 0.8333, 0.1667, 0.3839], ["C", 0.1667, 0.6667, 0.3699], ["C", 0.3333, 0.0, 0.3699], ["C", 0.1667, 0.1667, 0.3699], ["C", 0.3333, 0.5, 0.3699], ["C", 0.5, 0.8333, 0.3699], ["C", 0.5, 0.3333, 0.3699], ["C", 0.6667, 0.6667, 0.3699], ["C", 0.8333, 0.0, 0.3699], ["C", 0.6667, 0.1667, 0.3699], ["C", 0.8333, 0.5, 0.3699], ["C", 0.0, 0.8333, 0.3699], ["C", 0.0, 0.3333, 0.3699], ["H", 0.1667, 0.6667, 0.3462], ["H", 0.3333, 0.0, 0.3462], ["H", 0.1667, 0.1667, 0.3462], ["H", 0.3333, 0.5, 0.3462], ["H", 0.5, 0.8333, 0.3462], ["H", 0.5, 0.3333, 0.3462], ["H", 0.6667, 0.6667, 0.3462], ["H", 0.8333, 0.0, 0.3462], ["H", 0.6667, 0.1667, 0.3462], ["H", 0.8333, 0.5, 0.3462], ["H", 0.0, 0.8333, 0.3462], ["H", 0.0, 0.3333, 0.3462], ["Si", 0.0008, 0.5019, 0.0091], ["Si", 0.1657, 0.8364, 0.0003], ["Si", 0.9994, 0.0007, 0.9996], ["Si", 0.1689, 0.3349, 0.9998], ["Si", 0.3327, 0.6691, 0.9997], ["Si", 0.3319, 0.1662, 0.9994], ["Si", 0.4996, 0.5003, 0.9972], ["Si", 0.6639, 0.834, 0.9984], ["Si", 0.4974, 0.001, 0.0004], ["Si", 0.6633, 0.3322, 0.9997], ["Si", 0.8353, 0.6685, 0.9992], ["Si", 0.8307, 0.1687, 0.999], ["C", 0.1667, 0.6698, 0.0146], ["C", 0.3316, 0.0009, 0.0145], ["C", 0.1656, 0.1672, 0.0137], ["C", 0.3343, 0.5016, 0.0131], ["C", 0.4991, 0.8341, 0.0139], ["C", 0.4984, 0.3343, 0.0131], ["C", 0.6663, 0.6667, 0.0124], ["C", 0.8327, 0.0021, 0.0127], ["C", 0.6668, 0.1685, 0.0139], ["C", 0.832, 0.5, 0.0141], ["C", 0.9988, 0.8349, 0.014], ["C", 0.0001, 0.3335, 0.0139], ["Si", 0.1676, 0.6681, 0.0568], ["Si", 0.3328, 0.0006, 0.0557], ["Si", 0.1669, 0.1665, 0.0554], ["Si", 0.3346, 0.5002, 0.0551], ["Si", 0.5003, 0.8331, 0.0553], ["Si", 0.4991, 0.3331, 0.0551], ["Si", 0.6662, 0.6668, 0.0547], ["Si", 0.8326, 0.9999, 0.055], ["Si", 0.6663, 0.1664, 0.0555], ["Si", 0.8323, 0.4999, 0.0566], ["Si", 0.9996, 0.8343, 0.0555], ["Si", 0.9999, 0.3323, 0.0566], ["C", 0.1667, 0.5, 0.0696], ["C", 0.3333, 0.8333, 0.0696], ["C", 0.1667, 1.0, 0.0696], ["C", 0.3333, 0.3333, 0.0696], ["C", 0.5, 0.6667, 0.0696], ["C", 0.5, 0.1667, 0.0696], ["C", 0.6667, 0.5, 0.0696], ["C", 0.8333, 0.8333, 0.0696], ["C", 0.6667, 1.0, 0.0696], ["C", 0.8333, 0.3333, 0.0696], ["C", 0.0, 0.6667, 0.0696], ["C", 0.0, 0.1667, 0.0696], ["Si", 0.1667, 0.5, 0.1115], ["Si", 0.3333, 0.8333, 0.1115], ["Si", 0.1667, 1.0, 0.1115], ["Si", 0.3333, 0.3333, 0.1115], ["Si", 0.5, 0.6667, 0.1115], ["Si", 0.5, 0.1667, 0.1115], ["Si", 0.6667, 0.5, 0.1115], ["Si", 0.8333, 0.8333, 0.1115], ["Si", 0.6667, 1.0, 0.1115], ["Si", 0.8333, 0.3333, 0.1115], ["Si", 0.0, 0.6667, 0.1115], ["Si", 0.0, 0.1667, 0.1115], ["C", 0.1667, 0.6667, 0.1255], ["C", 0.3333, 0.0, 0.1255], ["C", 0.1667, 0.1667, 0.1255], ["C", 0.3333, 0.5, 0.1255], ["C", 0.5, 0.8333, 0.1255], ["C", 0.5, 0.3333, 0.1255], ["C", 0.6667, 0.6667, 0.1255], ["C", 0.8333, 0.0, 0.1255], ["C", 0.6667, 0.1667, 0.1255], ["C", 0.8333, 0.5, 0.1255], ["C", 0.0, 0.8333, 0.1255], ["C", 0.0, 0.3333, 0.1255], ["Si", 0.1667, 0.6667, 0.1673], ["Si", 0.3333, 0.0, 0.1673], ["Si", 0.1667, 0.1667, 0.1673], ["Si", 0.3333, 0.5, 0.1673], ["Si", 0.5, 0.8333, 0.1673], ["Si", 0.5, 0.3333, 0.1673], ["Si", 0.6667, 0.6667, 0.1673], ["Si", 0.8333, 0.0, 0.1673], ["Si", 0.6667, 0.1667, 0.1673], ["Si", 0.8333, 0.5, 0.1673], ["Si", 0.0, 0.8333, 0.1673], ["Si", 0.0, 0.3333, 0.1673], ["C", 1.0, 0.5, 0.1811], ["C", 0.1667, 0.8333, 0.1811], ["C", 0.0, 0.0, 0.1811], ["C", 0.1667, 0.3333, 0.1811], ["C", 0.3333, 0.6667, 0.1811], ["C", 0.3333, 0.1667, 0.1811], ["C", 0.5, 0.5, 0.1811], ["C", 0.6667, 0.8333, 0.1811], ["C", 0.5, 1.0, 0.1811], ["C", 0.6667, 0.3333, 0.1811], ["C", 0.8333, 0.6667, 0.1811], ["C", 0.8333, 0.1667, 0.1811], ["Si", 1.0, 0.5, 0.223], ["Si", 0.1667, 0.8333, 0.223], ["Si", 0.0, 0.0, 0.223], ["Si", 0.1667, 0.3333, 0.223], ["Si", 0.3333, 0.6667, 0.223], ["Si", 0.3333, 0.1667, 0.223], ["Si", 0.5, 0.5, 0.223], ["Si", 0.6667, 0.8333, 0.223], ["Si", 0.5, 1.0, 0.223], ["Si", 0.6667, 0.3333, 0.223], ["Si", 0.8333, 0.6667, 0.223], ["Si", 0.8333, 0.1667, 0.223], ["C", 0.1667, 0.6667, 0.237], ["C", 0.3333, 0.0, 0.237], ["C", 0.1667, 0.1667, 0.237], ["C", 0.3333, 0.5, 0.237], ["C", 0.5, 0.8333, 0.237], ["C", 0.5, 0.3333, 0.237], ["C", 0.6667, 0.6667, 0.237], ["C", 0.8333, 0.0, 0.237], ["C", 0.6667, 0.1667, 0.237], ["C", 0.8333, 0.5, 0.237], ["C", 0.0, 0.8333, 0.237], ["C", 0.0, 0.3333, 0.237], ["H", 0.1667, 0.6667, 0.2607], ["H", 0.3333, 0.0, 0.2607], ["H", 0.1667, 0.1667, 0.2607], ["H", 0.3333, 0.5, 0.2607], ["H", 0.5, 0.8333, 0.2607], ["H", 0.5, 0.3333, 0.2607], ["H", 0.6667, 0.6667, 0.2607], ["H", 0.8333, 0.0, 0.2607], ["H", 0.6667, 0.1667, 0.2607], ["H", 0.8333, 0.5, 0.2607], ["H", 0.0, 0.8333, 0.2607], ["H", 0.0, 0.3333, 0.2607], ["O", 0.4322, 0.8525, 0.6863], ["O", 0.3416, 0.3429, 0.6928], ["Hf", 0.688, 0.6406, 0.7637], ["O", 0.5019, 0.7681, 0.901], ["La", 0.611, 0.0062, 0.9259], ["O", 0.7548, 0.5407, 0.9051], ["O", 0.8457, 0.6609, 0.9636], ["O", 0.0106, 0.0584, 0.8327], ["O", 0.8433, 0.7834, 0.734], ["O", 0.6576, 0.332, 0.642], ["O", 0.837, 0.5651, 0.7716], ["O", 0.2324, 0.335, 0.8005], ["O", 0.3501, 0.04, 0.9101], ["O", 0.5252, 0.4354, 0.7698], ["Hf", 0.4866, 0.3077, 0.6709], ["O", 0.2716, 0.6791, 0.729], ["O", 0.9871, 0.5745, 0.701], ["O", 0.0164, 0.9388, 0.7821], ["Hf", 0.8294, 0.4441, 0.6742], ["O", 0.5212, 0.6536, 0.6984], ["Hf", 0.3609, 0.5163, 0.6717], ["O", 0.3275, 0.1578, 0.6417], ["O", 0.6981, 0.4382, 0.8282], ["La", 0.7786, 0.1829, 0.7413], ["O", 0.0197, 0.0024, 0.6444], ["O", 0.4965, 0.0098, 0.9653], ["Hf", 0.6349, 0.0106, 0.6691], ["O", 0.8291, 0.0234, 0.7709], ["O", 0.7617, 0.2362, 0.6898], ["O", 0.6531, 0.9161, 0.8292], ["La", 0.7871, 0.7729, 0.9276], ["Hf", 0.185, 0.6533, 0.8295], ["O", 0.0582, 0.3556, 0.9093], ["O", 0.3787, 0.406, 0.891], ["O", 0.8214, 0.1465, 0.6422], ["O", 0.7122, 0.9547, 0.7059], ["Hf", 0.002, 0.1735, 0.934], ["O", 0.6805, 0.2179, 0.7858], ["O", 0.0053, 0.0026, 0.9624], ["O", 0.683, 0.2461, 0.9099], ["Hf", 0.4927, 0.8045, 0.7266], ["La", 0.1599, 0.2904, 0.8672], ["O", 0.4978, 0.4845, 0.643], ["La", 0.1923, 0.4206, 0.7526], ["La", 0.2333, 0.9687, 0.8661], ["O", 0.9894, 0.4695, 0.829], ["Hf", 0.2048, 0.6927, 0.6825], ["O", 0.1764, 0.8308, 0.6454], ["O", 0.036, 0.8486, 0.9045], ["O", 0.1583, 0.3306, 0.9639], ["O", 0.2351, 0.7238, 0.7896], ["La", 0.4797, 0.4415, 0.8255], ["O", 0.0787, 0.7513, 0.8446], ["Hf", 0.8315, 0.4136, 0.7985], ["O", 0.834, 0.0146, 0.9128], ["O", 0.9914, 0.4888, 0.6438], ["O", 0.6639, 0.8532, 0.6449], ["La", 0.3319, 0.5349, 0.9291], ["O", 0.5202, 0.9885, 0.747], ["O", 0.1621, 0.8374, 0.9646], ["O", 0.0028, 0.2104, 0.7287], ["O", 0.3711, 0.8482, 0.846], ["O", 0.5464, 0.7166, 0.7603], ["O", 0.6612, 0.448, 0.6953], ["O", 0.3024, 0.1943, 0.8416], ["O", 0.8328, 0.6433, 0.6458], ["Hf", 0.1923, 0.9943, 0.6745], ["O", 0.5033, 0.022, 0.6405], ["O", 0.7441, 0.721, 0.8037], ["O", 0.3467, 0.0826, 0.7909], ["O", 0.147, 0.1433, 0.9108], ["O", 0.199, 0.1669, 0.7541], ["La", 0.4872, 0.9681, 0.7981], ["O", 0.3204, 0.5745, 0.8451], ["La", 0.8639, 0.4316, 0.9309], ["La", 0.8341, 0.6292, 0.8587], ["O", 0.9794, 0.4175, 0.7652], ["O", 0.1927, 0.3454, 0.6415], ["O", 0.3234, 0.1607, 0.9632], ["O", 0.1798, 0.4821, 0.6913], ["La", 0.4335, 0.2094, 0.7463], ["O", 0.6711, 0.3455, 0.9641], ["O", 0.1698, 0.8446, 0.7034], ["O", 0.6637, 0.8367, 0.9624], ["O", 0.6227, 0.6545, 0.8567], ["La", 0.7654, 0.758, 0.6831], ["O", 0.0437, 0.013, 0.6994], ["O", 0.3195, 0.6532, 0.6438], ["O", 0.8448, 0.1859, 0.9625], ["Hf", 0.1854, 0.1272, 0.8013], ["La", 0.0206, 0.2171, 0.6764], ["Hf", 0.5068, 0.7537, 0.8583], ["O", 0.3923, 0.126, 0.6952], ["Hf", 0.9843, 0.0139, 0.7426], ["O", 0.492, 0.4954, 0.9606], ["La", 0.4988, 0.3044, 0.9232], ["Hf", 0.8312, 0.933, 0.8089], ["O", 0.3151, 0.6683, 0.9645], ["La", 0.0655, 0.6974, 0.749], ["Hf", 0.1743, 0.984, 0.9358]]}, "definitions": "The barrier for holes is the channel's valence edge less the insulator's, and that for electrons is the insulator's conduction edge less the channel's. By our own rule, the glass's valence edge passes over one filled level for every 20 anions, which in oxides usually puts it 0.2 to 0.7 eV under the highest, and with nitrogen can put it further. Its conduction edge passes over up to as many empty levels that are spread over fewer than ten atoms.", "run_times": ["r²SCAN and HSE06 on the channel's crystal (8 atoms): 8 s on 16 vCPUs (Intel Xeon).", "melt, quench and vibrations of the glass with PET-MAD, 6 runs (99 atoms): 818 to 2,254 s each on 4 vCPUs (AMD EPYC, Intel Xeon).", "r²SCAN relaxation of the glass in the DFT code, 6 runs (99 atoms): 129 to 934 s each on 16 vCPUs (AMD EPYC, Intel Xeon).", "levels of the glass in the DFT code, once with HSE06 and twice with dielectric-dependent PBE0, 6 runs (99 atoms): 466 to 1,230 s each on 16 vCPUs (AMD EPYC, Intel Xeon).", "melt and quench of the insulator on the channel with PET-MAD, 10 runs (268 atoms): 567 to 1,858 s each on 16 vCPUs (AMD EPYC, Intel Xeon).", "r²SCAN relaxation of the stack in the DFT code, 10 runs (364 atoms): 276 to 1,226 s each on 16 vCPUs (AMD EPYC, Intel Xeon)."]}